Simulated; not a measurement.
{"formula": "K5Hg3F12", "space_group": "P-62m", "property": "relaxed structure and formation energy", "method": {"name": "r²SCAN", "program": "dft", "known_error": "On oxides and halides in our tests, it missed measured formation enthalpies by 0.07 eV per atom and volumes by 1% on average. Its competing phases and elements may have used any of our builds. Put on one zero, their energies agreed within 0.13 meV per atom in nine of ten, but about one magnetic run in fifty ended in another state."}, "notes": ["A learned potential took the relaxation's first steps, and DFT finished it. No distortion of lower symmetry was looked for, except any that an order of spins or orbitals brings, so the crystal may be unstable against one.", "The values with spin–orbit coupling rest on a further run, with no atom moved and the spins started along c. All the others leave it out.", "The hull is built from a list of measured and predicted phases of these elements, in the same method. Most of those were relaxed by a learned potential and then loosely by DFT, which in a few left the potential's cell as it was.", "The states at the Fermi level are averaged over about 0.1 eV.", "A label such as K1 counts that element's sites, in the structure's order.", "The formation energy is relative to bcc K, solid Hg and F₂ molecules.", "Our list of phases has no other structure of this formula, so none was compared.", "Without a U, r²SCAN can turn an insulating oxide or halide with moments into a metal.", "r²SCAN can give a metal moments that are too large, or that the real one lacks, and can choose the wrong order."], "caution": "Some of these results are doubtful; see the notes after them.", "values": {"formation_energy_eV_per_atom": -2.264, "energy_above_hull_meV_per_atom": 4, "cohesive_energy_eV_per_atom": 3.07, "band_gap_eV": 0.0, "states_at_fermi_level_per_eV_per_atom": 0.42, "unenhanced_sommerfeld_coefficient_mJ_per_K2_per_mol_of_atoms": 0.98, "density_g_per_cm3": 4.83, "volume_Å3_per_atom": 17.63, "magnetic_order": "ferromagnetic", "kind_of_order_is_decided_in_this_method": false, "net_moment_μB_per_formula_unit": 1.0, "formation_energy_with_spin_orbit_eV_per_atom": -2.261, "band_gap_with_spin_orbit_eV": 0.0, "states_at_fermi_level_with_spin_orbit_per_eV_per_atom": 0.44, "dimensions_of_bonding": 3, "is_polar": false, "nearest_neighbours_Å": {"Hg–F": 2.15, "K–F": 2.57}, "neighbours": {"K1": "9 F (6 at 2.73 and 3 at 3.03 Å)", "K2": "7 F (1 at 2.57, 2 at 2.62 and 4 at 2.74 Å)", "Hg": "6 F (2 at 2.15, 2 at 2.32 and 2 at 2.35 Å) [HgF₆ octahedron, angles 75 to 106°]", "F1": "2 Hg at 2.32 Å (106° apart) and 3 K (1 at 2.57 and 2 at 3.03 Å)", "F2": "2 Hg at 2.35 Å (104° apart) and 2 K at 2.62 Å", "F3": "1 Hg at 2.15 Å and 4 K (2 at 2.73 and 2 at 2.74 Å)"}, "shortest_distances_of_other_pairs_Å": {"K–K": 3.71, "Hg–Hg": 3.71, "K–Hg": 3.79}, "lowest_mixture_of_other_formulas": [{"formula": "K2HgF4", "space_group": "Pbam", "share_of_atoms": 0.7, "formation_energy_eV_per_atom": -2.409, "structure_is_by_analogy": true}, {"formula": "KHgF4", "space_group": "I4/mcm", "share_of_atoms": 0.3, "formation_energy_eV_per_atom": -1.938, "structure_is_by_analogy": true}], "energy_above_that_mixture_meV_per_atom": 4}, "structure": {"cell": {"a": 10.473, "c": 3.712}, "sites": [["K", "2c", "1/3", "2/3", 0], ["K", "3f", 0.2791, 0, 0], ["Hg", "3g", 0.658, 0, 0.5], ["F", "3f", 0.5245, 0, 0], ["F", "3f", 0.7963, 0, 0], ["F", "6k", 0.2107, 0.4471, 0.5]], "relaxed_in": "r²SCAN", "before_relaxation": {"source": "a calculated one from the Alexandria database", "space_group": "P-62m", "cell": {"a": 10.717, "c": 3.763}, "sites": [["K", "2c", "1/3", "2/3", 0], ["K", "3f", 0.2797, 0, 0], ["Hg", "3g", 0.6598, 0, 0.5], ["F", "3f", 0.5254, 0, 0], ["F", "3f", 0.7984, 0, 0], ["F", "6k", 0.2105, 0.4461, 0.5]]}}, "notes_on_the_results": {"notes": ["Through its 6 F, Hg shares edges with 2 Hg. That count leaves out K.", "The relaxed crystal is itself among the listed phases, one from Alexandria.", "The magnetic order is undecided, since a rougher run with opposed spins, which are slight within the atomic spheres, ended near or below parallel spins and wasn't followed up."]}, "run_times": {"relaxation_and_ground_state": ["The learned potential PET-MAD, first guess at the structure, which DFT may not use (20 atoms): 8 s on 4 vCPUs (AMD EPYC).", "r²SCAN single point, 4 runs (20 atoms): from 10 s (72 k-points, light settings) to 48 s (72 k-points, spin-polarised, light settings) on 4 vCPUs (Intel Xeon), summing to 2.2 min.", "r²SCAN single point, 8 runs: from 14 s (20 atoms, 72 k-points, spin-polarised, light settings) to 50 s (40 atoms, 64 k-points, spin-polarised, light settings) on 16 vCPUs, summing to 2.8 min.", "r²SCAN relaxation (20 atoms, 160 k-points, spin-polarised, 5 steps): 17 s on 16 vCPUs (AMD EPYC).", "r²SCAN single point with band energies, 2 runs (20 atoms, 325 k-points, spin-polarised): 24 s (bands at 6 k-points) and 53 s (bands at 100 k-points) on 16 vCPUs (Intel Xeon).", "r²SCAN single point with density of states (20 atoms, 72 k-points, 576-point k-mesh for the density of states, spin-polarised): 40 s on 16 vCPUs (Intel Xeon).", "r²SCAN+SOC single point with density of states (20 atoms, 72 k-points, 576-point k-mesh for the density of states): 57 s on 16 vCPUs (Intel Xeon).", "Together these used 1.7 vCPU-hours."]}}